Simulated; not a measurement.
{"title": "Diffusion of Co through Ni₃Si, by Ni vacancies", "series": ["Co in silicides, on a metal's site", "Guests in Ni₃Si, on the Ni site"], "method": "Plane-wave PAW DFT in our DFT code, in a neutral periodic cell of the ideal crystal, of fixed size, at 0 K, with no zero-point energy or spin–orbit coupling. The learned potential PET-MAD-S 1.6 proposed starting structures, and gives none of the values. r²SCAN relaxed them with quicker settings: a 2×2×2 k-mesh, a smearing of 0.2 eV, coarser grids, larger cores for a host's late metals, and plane waves that fade out around 390 eV. r²SCAN's energies are single points at those structures, on a 7×7×7 mesh (interpolated from a coarser one) with that cutoff at 510 eV and a search for lower electronic and magnetic states, and are extrapolated from a smearing of 0.1 eV to none. PBEsol, RPBE and optB86b-vdW gave single points on the coarse mesh, with spin only where r²SCAN has moments and with those structures stretched to each one's own lattice, and take r²SCAN's correction for the mesh.", "search": "The potential found 11 forms and tried 78 paths between them. r²SCAN then made 11 relaxations, screened the saddles that could matter by single points, and made 5 climbing-image elastic bands, from bent starts. No saddle's vibrations were calculated. The search allows one vacancy, within 4.5 Å of the guest, and at most one host atom on a wrong site, so it leaves out clusters of vacancies. This is diffusion through the perfect lattice, while in a real film grain boundaries are often much faster.", "definitions": "The migration barrier is the highest saddle of the lowest path found on which the guest can travel without end, over the defect's lowest form. The pair has to travel as a whole, so the vacancy must also get round the guest, or leave it and come back. A binding energy is positive where the two attract. The activation energies are the highest saddle over the lone guest on its site, with and without the cost of making the vacancy, and hold at low temperature while few guests are paired. But where a vacancy costs less than the binding energy, most guests on these sites are paired in equilibrium, so the one with equilibrium vacancies counts from the pair, and equals the migration barrier. Clusters aren't allowed for. A guest that prefers another sort of site has to pay that difference too. A removed host atom goes to a reservoir at either of two limits. Each is where the host meets that pure element (face-centred cubic Ni; diamond-cubic Si) or, if that comes first, where the other element's vacancies cost nothing. Each method has its own limits, which are named as in r²SCAN. These are outer bounds, which ignore antisites, the host's other compounds and any that the guest would form. A relaxation volume is by how much the defect would swell a free crystal, and directions are on the conventional cell's three axes.", "known_errors": "Against measurements, the main method's activation energies with equilibrium vacancies, taken at a pure element's chemical potential or midway between the two and not at these records' narrower limits, were 51% off on average (2.25 eV, and at worst 101% too high, for Mo in MoSi₂) for 10 cases in TiC, ZrC, NbC, NiAl, MoSi₂, TiSi₂, CoSi₂ and TiN, and 9 were too high. That misses our mark for the values. The other functionals erred alike. The cell's size and the search's limits explain a part. The rest, which wasn't tested, is probably that real samples are off stoichiometry, and diffuse by clusters of defects or along boundaries. So diffusion in a real film may be many decades faster. The barrier wasn't checked apart from the other terms. In tests, a final mesh 1.6 times as dense moved 9 barriers by 0.01 eV on average (0.4% of their size, and 0.03 eV at most), and 21 vacancies' formation energies by 0.03 eV on average (1.4% of their size, and 0.13 eV at most). Cells of twice the size moved 14 barriers by 0.09 eV on average (3.0% of their size, and 0.39 eV at most), and 12 vacancies' formation energies by 0.07 eV on average (2.3% of their size, and 0.29 eV at most). VASP in our DFT code's place moved 7 barriers by 0.01 eV on average (0.3% of their size, and 0.02 eV at most), and 4 vacancies' formation energies by 0.01 eV on average (0.3% of their size, and 0.02 eV at most). The search can miss a lower path or form. Of 53 routes that a test searched again, twice as hard and with other potentials, 4 ended with a saddle or a resting form over 0.1 eV lower, and 2 with one that much higher, by up to 23% of the barrier. Binding energies are less sure in proportion. The denser mesh moved 7 of them by 0.03 eV on average (9% of their size, and 0.06 eV at most), and the larger cells moved 10 by 0.04 eV (10%, and 0.14 eV at most).", "doubts": ["Some of these results are doubtful; see the notes after them."], "host": {"name": "Ni₃Si", "structure": "Cu₃Au type", "space_group": "Pm-3m (221)", "r²SCAN lattice constants, Å": [3.464, 3.464, 3.464], "r²SCAN bulk modulus, GPa": 240, "supercell": "108 sites, at least 10.39 Å from their images", "formation energy, eV per atom": {"r²SCAN": -0.43, "PBEsol": -0.53, "RPBE": -0.43, "optB86b-vdW": -0.45}, "r²SCAN mean Bader charges, e": {"Ni": -0.16, "Si": 0.47}, "r²SCAN chemical potentials, in eV from the pure elements'": {"Ni-rich": {"Ni": 0.0, "Si": -1.74}, "Si-rich": {"Ni": -0.58, "Si": 0.0}}}, "values": {"migration barrier, eV": {"r²SCAN": 1.16, "PBEsol": 1.27, "RPBE": 1.0, "optB86b-vdW": 1.13}, "vacancy's formation energy, eV": {"against pure Ni": {"r²SCAN": 1.57, "PBEsol": 1.7, "RPBE": 1.43, "optB86b-vdW": 1.56}, "Ni-rich": {"r²SCAN": 1.57, "PBEsol": 1.7, "RPBE": 1.43, "optB86b-vdW": 1.56}, "Si-rich": {"r²SCAN": 0.99, "PBEsol": 1.0, "RPBE": 0.86, "optB86b-vdW": 0.96}}, "activation energy with equilibrium vacancies, eV": {"Ni-rich": {"r²SCAN": 2.69, "PBEsol": 2.94, "RPBE": 2.4, "optB86b-vdW": 2.66}, "Si-rich": {"r²SCAN": 2.11, "PBEsol": 2.23, "RPBE": 1.83, "optB86b-vdW": 2.06}}, "binding energy of the lowest pair, eV": {"r²SCAN": 0.03, "PBEsol": 0.03, "RPBE": 0.03, "optB86b-vdW": 0.03}, "activation energy at a fixed concentration of vacancies, eV": {"r²SCAN": 1.13, "PBEsol": 1.23, "RPBE": 0.97, "optB86b-vdW": 1.1}, "r²SCAN binding energy of a pair 4.24 Å apart, partly with the quicker settings, eV": -0.01, "the path's highest hop that moves the guest": {"in which": "the guest moves 2.24 Å", "its top over the lowest pair, eV": {"r²SCAN": 1.07, "PBEsol": 1.27, "RPBE": 1.0, "optB86b-vdW": 1.13}}, "directions": "That barrier is for travel in all three dimensions.", "agreement": "r²SCAN, PBEsol, RPBE and optB86b-vdW put the migration barrier from 1.00 to 1.27 eV, a spread of 23% of r²SCAN's value."}, "rates": {"about": "Each is log₁₀ of a rate in s⁻¹, as ν exp(−E/kT) with that functional's energy. ν is 4.1 THz, the frequency in a sine-shaped well of the limiting hop's r²SCAN height, length and mass. That leaves out the entropy and the number of equivalent hops, which can add two or more decades, and an error of 0.1 eV is 0.75 decades at 400 °C.", "one pair's passages over the highest saddle": {"100 °C": {"r²SCAN": -3.0, "PBEsol": -4.5, "RPBE": -0.8, "optB86b-vdW": -2.7}, "400 °C": {"r²SCAN": 4.0, "PBEsol": 3.1, "RPBE": 5.2, "optB86b-vdW": 4.1}, "800 °C": {"r²SCAN": 7.2, "PBEsol": 6.7, "RPBE": 7.9, "optB86b-vdW": 7.3}}}, "the lowest form, in r²SCAN": {"form": "The guest is on a site of Ni, 0.03 Å from its centre. Empty site: Ni (3.4 Å from the guest).", "guest's nearest atoms' distances, Å": {"Si": [2.43, 2.43, 2.43, 2.43], "Ni": [2.45, 2.45, 2.45, 2.45, 2.47, 2.47, 2.47, 2.47]}, "guest's Bader charge, e": -0.07, "guest's Bader volume, Å³": 10.4, "guest's moment, μB": 1.15, "relaxation volume, Å³": -3.0, "guest's moment in the other methods, μB": {"PBEsol": 0.0, "RPBE": 0.0, "optB86b-vdW": 0.0}, "atoms around the guest (x y z from it, Å)": "Si 1.72 1.71 -0.02; Si -1.72 1.72 -0.02; Si 1.72 -1.72 -0.02; Si -1.72 -1.72 -0.02; Ni 0.00 1.71 1.76; Ni -1.71 0.00 1.76; Ni 1.71 0.00 1.76; Ni 0.00 -1.72 1.76; Ni -1.72 0.00 -1.77; Ni 0.00 1.72 -1.77; Ni 0.00 -1.73 -1.77; Ni 1.73 0.00 -1.77; Ni 0.00 3.45 -0.03; Ni -3.45 0.00 -0.03; Ni 3.45 0.00 -0.03; Ni 0.00 -3.46 -0.03"}, "the highest saddle, in r²SCAN": {"on a hop in which": "an atom of Ni moves 2.35 Å", "that atom's nearest atoms' distances, Å": {"Si": [2.21, 2.21], "Ni": [2.33, 2.33, 2.56, 2.74, 2.76], "Co": [2.56]}, "guest's nearest atoms' distances, Å": {"Ni": [2.39, 2.42, 2.42, 2.47, 2.47, 2.47, 2.48, 2.56], "Si": [2.45, 2.45, 2.5, 2.5]}, "guest's Bader charge, e": 0.03, "guest's Bader volume, Å³": 10.4, "guest's moment, μB": 1.31, "relaxation volume, Å³": -0.8, "guest's moment in the other methods, μB": {"PBEsol": 0.3, "RPBE": 0.85, "optB86b-vdW": 0.49}, "atoms around the guest (x y z from it, Å)": "Ni 1.70 0.00 -1.68; Ni 0.05 1.69 1.73; Ni 0.05 -1.69 1.73; Si -1.75 1.71 0.01; Si -1.75 -1.71 0.01; Ni -0.05 -1.74 -1.75; Ni -0.05 1.74 -1.75; Ni -1.74 0.00 1.75; Ni -1.77 0.00 -1.74; Si 1.64 -1.89 -0.06; Si 1.64 1.89 -0.06; Ni 2.45 0.00 0.76; Ni 0.04 0.00 3.45; Ni -0.03 0.00 -3.46; Ni -0.06 3.48 0.00; Ni -0.06 -3.48 0.00; Ni -3.49 0.00 0.01"}, "path": {"about": "Energies here are r²SCAN's with the quicker settings, over form A, which is the lowest with the final ones. These hops can be repeated without end, and each round advances the guest by 2.0 Å along [1 1 -1] on average.", "forms": {"A": {"energy, eV": 0.0, "form": "The guest is on a site of Ni, 0.03 Å from its centre. Empty site: Ni (3.4 Å from the guest)."}, "B": {"energy, eV": 0.04, "form": "The guest is on a site of Ni, 0.11 Å from its centre. Empty site: Ni (2.3 Å from the guest)."}, "C": {"energy, eV": 0.03, "form": "The guest is on a site of Ni, 0.0 Å from its centre. Empty site: Ni (3.5 Å from the guest)."}}, "hops": [{"from": "A", "to": "B", "in which": "an atom of Ni moves 2.33 Å", "top, eV": 1.11}, {"from": "B", "to": "C", "in which": "an atom of Ni moves 2.35 Å", "top, eV": 1.17}, {"from": "C", "to": "B", "in which": "an atom of Ni moves 2.35 Å", "top, eV": 1.17}, {"from": "B", "to": "B", "in which": "the guest moves 2.24 Å", "top, eV": 1.08}, {"from": "B", "to": "A", "in which": "an atom of Ni moves 2.33 Å", "top, eV": 1.11}]}, "notes_on_the_results": {"doubts": ["A host atom's hop limits the path, and atoms can take wrong sites well under its top. Cycles with two host atoms on wrong sites weren't tried, so the barrier is an upper bound."]}, "run_times": ["r²SCAN relaxation of the perfect supercell, in our DFT code (108 atoms): 38 s on 16 vCPUs (AMD EPYC).", "r²SCAN single points at the full cutoff, on the fine mesh with a search for lower electronic states, and on the coarse mesh, in our DFT code, 10 runs (107 to 108 atoms): 39 to 90 s each on one H100.", "single points in PBEsol, RPBE, optB86b-vdW, in our DFT code, 4 runs (107 to 108 atoms): 24 to 182 s each on one H100.", "relaxations of a reference crystal or molecule in each functional, in our DFT code, 8 runs (1 to 8 atoms): 6 to 29 s each on 8 vCPUs (AMD EPYC).", "a search for forms and paths with the learned potential PET-MAD-S 1.6, which only proposes structures (107 atoms): 1,368 s on 8 vCPUs (AMD EPYC).", "a stretch of the search for the lowest path, which is many r²SCAN relaxations and elastic bands, in our DFT code (107 atoms): 226 s on one H100.", "a search for single sites' forms with the learned potential PET-MAD-S 1.6, which only proposes structures, 2 runs (107 to 108 atoms): 63 to 270 s each on 4 vCPUs (Intel Xeon).", "r²SCAN relaxations of one site, in our DFT code, 2 runs (107 to 108 atoms): 102 to 243 s each on 8 vCPUs (AMD EPYC, AMD EPYC 9755)."]}